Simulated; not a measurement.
{"reaction": "[Cu(H₂O)₆]²⁺ + C₃H₃N₂⁻ ⇌ [Cu(C₃H₄N₂)(OH)(H₂O)₃]⁺ + 2 H₂O", "what": "Binding of C₃H₃N₂⁻, to give Cu(II) with 1 × imidazole, at a net charge of +1", "ligand": {"name": "imidazole", "as_a_neutral_molecule": "C₃H₄N₂", "SMILES_without_its_movable_protons,_and_with_its_donors_numbered": "c1c[n-:1]c[n:2]1"}, "about": "An equilibrium in water at 25 °C and infinite dilution, of the sort that decides what wet etches, cleans and polishes dissolve and keep in solution. A complex here has one central atom, and is given in its lowest form found, with whatever number of bound waters that has. Ions and ligands are crossed to fill series, so many of these species would really precipitate, polymerise or react further, or form too slowly to be seen, and none of that is considered.", "series": ["Binding of C₃H₃N₂⁻, to give M(II) with 1 × imidazole, at a net charge of +1", "Binding of L, with a charge of −1, to give Cu(II) with 1 × L, at a net charge of +1", "Binding of C₃H₃N₂⁻, to give Cu(II) with n × imidazole, at a net charge of +2 − n"], "method": {"solvent": "There are two models of the water, both inside a continuum. The fuller one gives each solute 12 explicit outer waters, beyond any that are bound to its centre. The other has no outer waters. The continuum has no hydrogen bonds, and hydrates small or highly charged ions too weakly, so without outer waters a reaction that neutralises charge is often too favourable by many powers of ten.", "structures": "The learned potential OrbMol-v2, with a cheap continuum and corrections from DFT, searched the number of bound waters, the donors, the protons' places, the shape and the conformation. The lowest forms were then relaxed in B3LYP-D4 by PySCF, in C-PCM water with SMD's radii, with def2-SVP on H to F, def2-TZVP on heavier atoms (less the main groups' f functions), and diffuse functions on N, chalcogens and halogens. They were ranked by their free energy in ωB97M-V, the main method, less 8 kJ/mol for each bound water, which is our estimate of its gain from outer waters. The lowest was given outer waters, as were any close second and any likely form with one or two more bound waters, which may last only among outer ones. The lowest of those was then taken, by that method and the potential's vibrations, or by DFT's own where those were in doubt. It's used in every method. The model with no outer waters uses the form from which that cluster was begun, which needn't be its own lowest. Except under its clusters, a species is described below as it is with no outer waters.", "outer_waters": "The learned potential searched about 250 arrangements of the outer waters on that form, and B3LYP-D4 relaxed the whole of the likeliest cluster in which the solute keeps its protons and ligands. Its vibrations are from one-sided differences of DFT's forces, less the potential's estimate of their anharmonic error. A solute X has the chemical potential of X(H₂O)₁₂, less that of (H₂O)₁₂ at a twelfth of the liquid's concentration. One minimum so stands for the liquid's many arrangements. Bound waters may come off as it relaxes, which leaves more than 12 outer ones, and those further ones are subtracted at water's own chemical potential. The solute's conformation isn't searched again among the waters, so it may keep an inner hydrogen bond that they would really open. A free ligand, or an ion with only water's ligands, usually has the mean of two or three independent searches. Any CCSD(T) value with outer waters is ωB97M-V's, plus what CCSD(T) changes in the reaction without them, in which each proton is for this counted as H₃O⁺ less H₂O. There is none if a species has another form among the waters.", "free_energies": "All methods share the terms for nuclear motion: a rigid rotor with B3LYP-D4's unscaled harmonic vibrations, from differences of its forces, with Grimme's free-rotor entropy for modes under about 100 cm⁻¹. Small imaginary wavenumbers, which waters' nearly free turns often give, count as real. The terms include the spin's multiplicity and the symmetry number, which for a complex and its clusters is that of its donors on the nearest ideal polyhedron, halved if it's chiral and its ligand isn't. A linear complex has the whole molecule's, if that is larger. Other forms, conformers and orbital degeneracy aren't counted. Solutes are at 1 mol/L, and water is the pure liquid.", "energies": "Final energies are single points by PySCF, in the def2-TZVPD basis with density fitting, in SMD's continuum of water at 25 °C, with SMD18's radii for Br and I and at least 2 Å for each metal. Elements past Kr have def2's scalar-relativistic core potentials, and there is no other relativity, no spin–orbit coupling and no counterpoise correction. The second continuum is C-PCM, with 1.2 times the van der Waals radii (1.32 Å for H, and at least 2.4 Å for metals) and no surface tensions. The values in a vacuum are on the same structures. There most ions with two or more negative charges don't bind their last electrons, which only the basis holds in. Open shells are unrestricted. Several fillings of the centre's open shell were tried where its levels lie close.", "water": "With outer waters, a water molecule's chemical potential is the step from (H₂O)₁₂ to (H₂O)₁₃, by the means of about 16 searches of each. Without them, it's that of one molecule in the continuum, at 55.34 mol/L.", "properties": "Charges, spins and Wiberg's bond orders are of ωB97M-V's orbitals in SMD, in intrinsic atomic orbitals that are built on the free atoms' Hartree–Fock orbitals. The frontier levels are that calculation's too, where the lowest empty one is often a diffuse state, and the dipole is about the centre of mass.", "tests": "Of 464 species that were searched again with twice the starts, 13 came out over 14 kJ/mol lower with outer waters, which is 2.5 powers of ten in a constant, and 13 as much higher. The largest fall was 25 kJ/mol. Of 925 searches of outer waters on ions that had several, 1 ended over 25 kJ/mol above their middle one, or the lower of two. Such a stray is left out, but wouldn't be noticed in a complex with a ligand, which nearly always has only one. In 189 reactions with no outer waters, ωB97M-V/def2-QZVPPD was 2.9 kJ/mol from the main method on average (4.2% of their free energies' mean size). In 189 reactions with no outer waters, ωB97M-V by Psi4 was 0.9 kJ/mol from the main method on average (1.3% of their free energies' mean size).", "runs": "The runs below include those on rival forms, whose warnings needn't apply to the forms that are used."}, "results": [{"model": "with 12 outer waters", "equation": "[Cu(H₂O)₆]²⁺ + C₃H₃N₂⁻ ⇌ [Cu(C₃H₄N₂)(OH)(H₂O)₃]⁺ + 2 H₂O", "known_error": "Against 553 binding constants that were measured, or follow from measured constants, ωB97M-V's values with 12 outer waters were 2.5 powers of ten off on average (50% of their mean size), with a mean error of +1.8. The other methods' average misses were: PBE0-D3(BJ) 3.3, r²SCAN-D4 2.9, CCSD(T) 2.5 (on 131). Between like-charged cases that differ only in the ion or the ligand, the 2741 changes were off by 67% of their measured mean size, and 92% of the 1754 of a power of ten or more had the right sign. Within one oxidation state, the 2708 changes were off by 67% of their measured mean size, and 92% of the 1736 of a power of ten or more had the right sign. The check of ωB97M-V, whose marks were 2 powers of ten, 50% and 85%, was missed. For the 270 with a ligand that we class, like this one, as binding by one donor, the mean error was +0.3, with a standard deviation of 1.9. For the 137 with this case's charges, the mean error was +1.3, with a standard deviation of 2.0. For the 59 with this ion, the mean error was +2.8, with a standard deviation of 2.0. For the 24 with this ligand, the mean error was +1.0, with a standard deviation of 1.2.", "scatter": "Independent searches of one solute's outer waters scatter by about 6 kJ/mol, which here is a standard deviation of about 1.3 in the value.", "log₁₀ K of binding": {"ωB97M-V": 14.9, "PBE0-D3(BJ)": 16.1, "r²SCAN-D4": 16.7}, "agreement": "The 3 methods agree in sign, and span 1.8, or 12% of ωB97M-V's value. They share the structures and the model of the water, whose errors aren't in that spread."}, {"model": "with no outer waters", "equation": "[Cu(H₂O)₆]²⁺ + C₃H₃N₂⁻ ⇌ [Cu(C₃H₄N₂)(OH)(H₂O)₃]⁺ + 2 H₂O", "known_error": "Against 553 binding constants that were measured, or follow from measured constants, ωB97M-V's values with no outer waters were 9.3 powers of ten off on average (185% of their mean size), with a mean error of +9.3. The other methods' average misses were: PBE0-D3(BJ) 10.0, r²SCAN-D4 10.1, LC-ωPBE-D3(BJ) 10.4, CCSD(T) 9.1 (on 188). Between like-charged cases that differ only in the ion or the ligand, the 2741 changes were off by 121% of their measured mean size, and 93% of the 1754 of a power of ten or more had the right sign. Within one oxidation state, the 2708 changes were off by 120% of their measured mean size, and 93% of the 1736 of a power of ten or more had the right sign. The check of ωB97M-V, whose marks were 2 powers of ten, 50% and 85%, was missed. For the 270 with a ligand that we class, like this one, as binding by one donor, the mean error was +6.9, with a standard deviation of 5.1. For the 137 with this case's charges, the mean error was +7.7, with a standard deviation of 4.2. For the 59 with this ion, the mean error was +9.6, with a standard deviation of 5.4. For the 24 with this ligand, the mean error was +1.2, with a standard deviation of 1.1.", "log₁₀ K of binding": {"ωB97M-V": 18.1, "PBE0-D3(BJ)": 19.6, "r²SCAN-D4": 20.5, "LC-ωPBE-D3(BJ)": 22.2}, "agreement": "The 4 methods agree in sign, and span 4.1, or 23% of ωB97M-V's value. They share the structures and the model of the water, whose errors aren't in that spread.", "in_another_continuum": {"ωB97M-V in C-PCM": 21.1}}], "free_energy's_parts_kJ_per_mol": {"ωB97M-V energy in a vacuum": -906.4, "ωB97M-V SMD solvation": 816.5, "B3LYP-D4 nuclear motion, with spin and symmetry": -13.6, "total with no outer waters": -103.5, "ωB97M-V change to the model with outer waters": 18.3, "total with 12 outer waters": -85.3}, "species": [{"species": "[Cu(H₂O)₆]²⁺", "spin": "doublet", "spins_tried": ["doublet"], "ωB97M-V_⟨S²⟩": 0.751, "coordination_number": 6, "shape": "octahedral", "bonds_to_the_centre": [{"donor": "H₂O", "B3LYP-D4_lengths_Å": [2.022, 2.025, 2.027, 2.028, 2.302, 2.309], "ωB97M-V_bond_orders": [0.18, 0.18, 0.18, 0.18, 0.07, 0.07]}], "ωB97M-V_charges_e": {"Cu": 1.49, "H₂O, on average": 0.09}, "ωB97M-V_spin_on_the_centre": 0.81, "most_positive_proton": {"on": "O", "ωB97M-V_charge_e": 0.442, "B3LYP-D4_bond_length_Å": 0.973}, "ωB97M-V_levels_eV": {"highest filled": -11.1, "lowest empty": -1.126}, "ωB97M-V_dipole_D": 3.8, "ωB97M-V_SMD_solvation_energy_kJ_per_mol": -919.8, "B3LYP-D4_zero_point_energy_kJ_per_mol": 385.2, "B3LYP-D4_symmetric_stretch_of_the_bonds_to_the_centre_cm⁻¹": 373, "symmetry_number": 24, "searched": {"relaxations by the learned potential": 264, "constitutions ranked by DFT": 8, "forms that DFT began to relax": 6}, "other_forms": [{"form": "[Cu(H₂O)₅]²⁺", "spin": "doublet", "shape": "square pyramidal", "donors": {"H₂O": 5}, "free_energy_above_it_with_no_outer_waters_kJ_per_mol": {"ωB97M-V": 5.5, "PBE0-D3(BJ)": 2.9, "r²SCAN-D4": 5.8, "LC-ωPBE-D3(BJ)": -0.2}}, {"form": "[Cu(H₂O)₄]²⁺", "spin": "doublet", "shape": "square planar", "donors": {"H₂O": 4}, "free_energy_above_it_with_no_outer_waters_kJ_per_mol": {"ωB97M-V": 33.1, "PBE0-D3(BJ)": 29.0, "r²SCAN-D4": 35.6, "LC-ωPBE-D3(BJ)": 23.6}}], "its_clusters_with_outer_waters": [{"hydrogen_bonds_given_to_the_outer_waters": 12, "hydrogen_bonds_taken_from_them": 5, "ωB97M-V_charge_on_them_e": 0.58, "B3LYP-D4_bonds_to_the_centre_Å": {"H₂O": [2.018, 2.023, 2.03, 2.035, 2.403, 2.435]}, "ωB97M-V_chemical_potential_less_that_with_no_outer_waters_kJ_per_mol": -25.5}, {"hydrogen_bonds_given_to_the_outer_waters": 12, "hydrogen_bonds_taken_from_them": 4, "ωB97M-V_charge_on_them_e": 0.6, "B3LYP-D4_bonds_to_the_centre_Å": {"H₂O": [1.963, 1.994, 2.066, 2.082, 2.33, 2.508]}, "ωB97M-V_chemical_potential_less_that_with_no_outer_waters_kJ_per_mol": -27.8}, {"hydrogen_bonds_given_to_the_outer_waters": 12, "hydrogen_bonds_taken_from_them": 4, "ωB97M-V_charge_on_them_e": 0.62, "B3LYP-D4_bonds_to_the_centre_Å": {"H₂O": [2.004, 2.019, 2.022, 2.033, 2.425, 2.428]}, "ωB97M-V_chemical_potential_less_that_with_no_outer_waters_kJ_per_mol": -25.9}]}, {"species": "C₃H₃N₂⁻", "spin": "singlet", "ωB97M-V_most_negative_donor's_charge_e": -0.58, "ωB97M-V_levels_eV": {"highest filled": -7.769, "lowest empty": 1.489}, "ωB97M-V_dipole_D": 1.73, "ωB97M-V_SMD_solvation_energy_kJ_per_mol": -265.9, "B3LYP-D4_zero_point_energy_kJ_per_mol": 152.1, "symmetry_number": 2, "searched": {"relaxations by the learned potential": 132, "constitutions ranked by DFT": 1, "forms that DFT began to relax": 1}, "its_clusters_with_outer_waters": [{"hydrogen_bonds_given_to_the_outer_waters": 0, "hydrogen_bonds_taken_from_them": 4, "ωB97M-V_charge_on_them_e": -0.36, "ωB97M-V_chemical_potential_less_that_with_no_outer_waters_kJ_per_mol": 6.2}, {"hydrogen_bonds_given_to_the_outer_waters": 0, "hydrogen_bonds_taken_from_them": 4, "ωB97M-V_charge_on_them_e": -0.37, "ωB97M-V_chemical_potential_less_that_with_no_outer_waters_kJ_per_mol": -1.5}, {"hydrogen_bonds_given_to_the_outer_waters": 0, "hydrogen_bonds_taken_from_them": 4, "ωB97M-V_charge_on_them_e": -0.36, "ωB97M-V_chemical_potential_less_that_with_no_outer_waters_kJ_per_mol": -8.1}]}, {"species": "[Cu(C₃H₄N₂)(OH)(H₂O)₃]⁺", "spin": "doublet", "spins_tried": ["doublet"], "ωB97M-V_⟨S²⟩": 0.752, "coordination_number": 5, "shape": "square pyramidal", "opposite_each_other": ["H₂O and OH", "H₂O and ring N of C₃H₄N₂"], "bonds_to_the_centre": [{"donor": "ring N of C₃H₄N₂", "B3LYP-D4_lengths_Å": [1.986], "ωB97M-V_bond_orders": [0.26]}, {"donor": "OH", "B3LYP-D4_lengths_Å": [1.901], "ωB97M-V_bond_orders": [0.35]}, {"donor": "H₂O", "B3LYP-D4_lengths_Å": [2.077, 2.077, 2.362], "ωB97M-V_bond_orders": [0.14, 0.14, 0.06]}], "ωB97M-V_charges_e": {"Cu": 1.39, "C₃H₄N₂": 0.16, "OH": -0.76, "H₂O, on average": 0.07}, "ωB97M-V_spin_on_the_centre": 0.71, "the_ligands'_movable_protons_are_on": {"ring N": 1}, "most_positive_proton": {"on": "O", "ωB97M-V_charge_e": 0.437, "B3LYP-D4_bond_length_Å": 0.972}, "ωB97M-V_levels_eV": {"highest filled": -9.358, "lowest empty": -0.244}, "ωB97M-V_dipole_D": 6.32, "ωB97M-V_SMD_solvation_energy_kJ_per_mol": -307.6, "B3LYP-D4_zero_point_energy_kJ_per_mol": 418.5, "symmetry_number": 0.5, "searched": {"relaxations by the learned potential": 528, "constitutions ranked by DFT": 46, "forms that DFT began to relax": 13}, "other_forms": [{"form": "[Cu(C₃H₄N₂)(OH)(H₂O)₄]⁺", "spin": "doublet", "shape": "octahedral", "donors": {"ring N of C₃H₄N₂": 1, "OH": 1, "H₂O": 4}, "the_ligands'_movable_protons_are_on": {"ring N": 1}, "free_energy_above_it_with_no_outer_waters_kJ_per_mol": {"ωB97M-V": 4.5, "PBE0-D3(BJ)": 8.6, "r²SCAN-D4": 6.7, "LC-ωPBE-D3(BJ)": 11.7}}, {"form": "[Cu(C₃H₄N₂)(OH)(H₂O)₂]⁺", "spin": "doublet", "shape": "square planar", "donors": {"ring N of C₃H₄N₂": 1, "H₂O": 2, "OH": 1}, "the_ligands'_movable_protons_are_on": {"ring N": 1}, "free_energy_above_it_with_no_outer_waters_kJ_per_mol": {"ωB97M-V": 2.6, "PBE0-D3(BJ)": -0.9, "r²SCAN-D4": 2.4, "LC-ωPBE-D3(BJ)": -2.9}}], "B3LYP-D4_harmonic_wavenumbers_cm⁻¹": "18 37 62 79 84 92 114 134 166 174 179 190 208 221 224 243 303 320 342 392 463 475 493 588 620 658 688 702 762 793 861 893 931 960 1075 1098 1137 1202 1281 1375 1456 1539 1576 1579 1581 1602 3276 3284 3293 3594 3739 3748 3765 3814 3814 3821 3841", "B3LYP-D4_atoms_Å": "Cu 0.000 0.000 0.000; C -1.840 -2.655 -2.636; C -1.110 -2.362 -1.512; N -0.952 -0.990 -1.433; C -1.572 -0.463 -2.484; N -2.118 -1.443 -3.229; H -2.176 -3.598 -3.058; H -0.692 -3.033 -0.767; H -1.641 0.595 -2.725; O 0.949 1.193 -1.136; O 1.652 -1.643 0.392; O -1.169 -0.972 1.416; O 0.724 1.130 1.585; H 1.192 1.900 1.221; H 0.896 0.893 -2.055; H -2.080 -1.135 1.122; H 2.289 -1.627 -0.339; H -2.648 -1.303 -4.087; H -1.249 -0.535 2.280; H 0.052 1.494 2.184; H 2.178 -1.412 1.174", "forms_compared_with_outer_waters": {"about": "Each is from its own search, and as DFT left it. Their free energies are by ωB97M-V and the learned potential's vibrations, and are unsure by about 10 kJ/mol. ", "forms": [{"form": "[Cu(C₃H₄N₂)(OH)(H₂O)₃]⁺", "spin": "doublet", "shape": "square pyramidal", "donors": {"ring N of C₃H₄N₂": 1, "OH": 1, "H₂O": 3}, "the_ligands'_movable_protons_are_on": {"ring N": 1}, "free_energy_kJ_per_mol": 0}, {"form": "[Cu(C₃H₄N₂)(OH)(H₂O)₄]⁺", "spin": "doublet", "shape": "octahedral", "donors": {"ring N of C₃H₄N₂": 1, "OH": 1, "H₂O": 4}, "the_ligands'_movable_protons_are_on": {"ring N": 1}, "free_energy_kJ_per_mol": 5}]}, "its_clusters_with_outer_waters": [{"hydrogen_bonds_given_to_the_outer_waters": 7, "hydrogen_bonds_taken_from_them": 3, "ωB97M-V_charge_on_them_e": 0.18, "B3LYP-D4_bonds_to_the_centre_Å": {"ring N of C₃H₄N₂": [1.994], "OH": [1.957], "H₂O": [2.019, 2.039, 2.387]}, "ωB97M-V_chemical_potential_less_that_with_no_outer_waters_kJ_per_mol": -27.3}], "the_first_cluster's_B3LYP-D4_atoms_Å": "Cu 0.000 0.000 0.000; C -1.953 -2.925 -2.284; C -1.958 -1.986 -1.281; N -0.752 -1.312 -1.300; C -0.037 -1.834 -2.292; N -0.730 -2.808 -2.904; H -2.701 -3.647 -2.602; H -2.736 -1.754 -0.559; H 0.967 -1.543 -2.582; O 1.073 0.907 -1.362; O 1.710 -1.588 0.502; O -1.390 -0.552 1.357; O 0.630 1.381 1.361; H 1.407 1.889 1.027; H 0.570 1.035 -2.179; H -1.462 0.009 2.172; H 2.272 -1.444 -0.294; H -0.334 -3.357 -3.684; H -1.310 -1.488 1.678; H 0.870 1.030 2.249; H 2.285 -1.302 1.252; O 1.124 -3.885 -4.756; H 1.892 -3.444 -4.317; H 1.102 -3.515 -5.651; O -1.100 -3.027 2.364; H -1.872 -3.605 2.458; H -0.407 -3.555 1.892; O 3.179 -0.676 -1.656; H 2.409 -0.030 -1.645; H 3.862 -0.264 -1.090; O 1.099 -4.078 1.192; H 1.152 -4.730 0.479; H 1.343 -3.198 0.791; O 2.624 2.526 -0.091; H 2.039 2.034 -0.753; H 2.641 3.458 -0.354; O 1.167 0.395 3.882; H 0.966 -0.553 4.139; H 1.524 0.829 4.672; O 3.410 -0.713 2.474; H 3.896 -0.131 1.843; H 2.773 -0.148 2.957; O 4.582 0.717 0.414; H 3.989 1.491 0.242; H 5.481 1.076 0.456; O 0.599 -2.152 4.437; H -0.088 -2.444 3.797; H 1.410 -2.633 4.146; O -1.602 0.861 3.667; H -1.824 1.795 3.532; H -0.642 0.853 3.875; O 3.298 -2.772 -3.432; H 4.049 -2.603 -4.020; H 3.272 -1.997 -2.820; O 2.857 -3.367 3.330; H 3.191 -2.517 2.976; H 2.360 -3.765 2.585"}], "run_times": ["a search by a learned potential (OrbMol-v2, with a cheap continuum), with single points by B3LYP-D4 in C-PCM water in PySCF, 4 runs (3 to 24 atoms): 18 to 455 s each on 8 vCPUs (AMD EPYC, Intel Xeon).", "relaxation of the likeliest forms by B3LYP-D4 in C-PCM water, in PySCF, 2 runs (18 to 19 atoms): 237 to 597 s each on 8 vCPUs (AMD EPYC, Intel Xeon).", "a search by a learned potential (OrbMol-v2, with a cheap continuum), with single points and forces by B3LYP-D4 in C-PCM water in PySCF, 3 runs (19 to 24 atoms): 230 to 811 s each on 8 vCPUs (AMD EPYC, Intel Xeon).", "relaxation of the likeliest forms by B3LYP-D4 in C-PCM water, in PySCF, 2 runs (3 to 8 atoms): 17 to 31 s each on 4 vCPUs (AMD EPYC).", "vibrations by B3LYP-D4 in C-PCM water, in PySCF, 2 runs (3 to 8 atoms): 5 to 59 s each on 4 vCPUs (AMD EPYC).", "def2-TZVPD single points in PySCF, in four functionals in SMD water, and in ωB97M-V also in C-PCM and a vacuum, 12 runs (3 to 24 atoms): 11 to 1,345 s each on 4 vCPUs (AMD EPYC, Intel Xeon).", "vibrations by B3LYP-D4 in C-PCM water, in PySCF, 6 runs (13 to 24 atoms): 98 to 863 s each on 16 vCPUs (AMD EPYC, Intel Xeon).", "a search of outer waters by a learned potential (OrbMol-v2, with a cheap continuum), 8 runs (44 to 60 atoms): 441 to 1,479 s each on 32 vCPUs (AMD EPYC, Intel Xeon).", "relaxation with outer waters by B3LYP-D4 in C-PCM water, in PySCF, 7 runs (44 to 57 atoms): 346 to 1,263 s each on 16 vCPUs (AMD EPYC, Intel Xeon).", "vibrations with outer waters by B3LYP-D4 in C-PCM water, in PySCF, 16 runs (44 to 57 atoms): 1,259 to 2,073 s each on 32 vCPUs (AMD EPYC, Intel Xeon).", "def2-TZVPD single points in PySCF, in three functionals in SMD water, 6 runs (44 to 55 atoms): 520 to 1,498 s each on 16 vCPUs (AMD EPYC).", "relaxation of the likeliest forms by B3LYP-D4 in C-PCM water, in PySCF, 2 runs (24 atoms): 422 to 1,449 s each on 16 vCPUs (AMD EPYC, Intel Xeon).", "relaxation with outer waters by B3LYP-D4 in C-PCM water, in PySCF (60 atoms): 1,433 s on 32 vCPUs (AMD EPYC).", "def2-TZVPD single points in PySCF, in three functionals in SMD water, 2 runs (57 to 60 atoms): 790 to 1,331 s each on 32 vCPUs (AMD EPYC)."]}